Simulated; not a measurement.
{"formula": "K3TbSi2O7", "space_group": "P6_3/mcm", "property": "refractive index and optical absorption", "method": {"name": "r²SCAN by independent particles, moved to HSE06's gap, without excitons, local fields, phonons or spin–orbit coupling", "program": "our DFT code", "known_error": "We have no test with 4f electrons held in the core, and in our tests on 54 other crystals with direct gaps over 1.2 eV, it missed the refractive index measured below the gap by 3% on average."}, "notes": ["The 4f electrons of Tb are held in the core, so every transition from or to them is missing, and the real crystal can absorb light below these onsets.", "The remaining notes are on the crystal's structure and ground state.", "Tb is calculated as trivalent, with its 4f electrons held in the core, so their moment and levels are left out. Its PAW file is pslibrary's, regenerated with an added f projector that was set by agreement with VASP.", "Tb's filled 4f level can really lie above the anions' bands, and narrow the gap greatly.", "The gap in r²SCAN is usually too narrow, unless a real 4f level lies inside it."], "caution": "The crystal's structure or ground state is in some doubt; see the notes after the results.", "structure": {"cell": {"a": 9.889, "c": 14.387}, "sites": [["K", "2b", 0, 0, 0], ["K", "4c", "1/3", "2/3", 0.25], ["K", "12k", 0.3316, 0, 0.0899], ["Tb", "2a", 0, 0, 0.25], ["Tb", "4d", "1/3", "2/3", 0], ["Si", "12k", 0.3414, 0, 0.643], ["O", "6g", 0.5934, 0, 0.25], ["O", "12k", 0.1776, 0, 0.6471], ["O", "24l", 0.1549, 0.4767, 0.5922]], "relaxed_in": "r²SCAN", "starting_structure": "a measured one from the Crystallography Open Database"}, "values": {"refractive_index_at_long_wavelengths": 1.61, "electronic_permittivity": 2.59, "refractive_index_at_589_nm": 1.62, "birefringence_at_long_wavelengths": 0.001, "birefringence_at_589_nm": 0.002, "abbe_number": 61, "onset_of_direct_absorption_at_1_per_μm_eV": 6.32, "onset_above_band_gap_eV": 1.02, "onset_of_direct_absorption_at_10_per_μm_eV": 7.58, "direct_absorption_at_589_nm_per_μm": 0, "efficiency_of_an_ideal_solar_cell_0.5_μm_thick_by_direct_absorption_percent": 0.0}, "ground_state": {"method": "r²SCAN", "program": "our DFT code", "energy_above_hull_meV_per_atom": 0, "magnetic_order_without_4f_moments": "none"}, "notes_on_the_results": {"notes": ["Every transition is moved up by 1.04 eV, which makes the least direct gap 5.30 eV, as in HSE06. That is also its band gap.", "The transition across r²SCAN's least direct gap, at Γ, is forbidden or nearly so: its Kane energy 2|p|²/m is under 0.01 eV. The first transition at that point whose mean Kane energy is 1 eV or more lies 1.24 eV higher.", "Direct absorption that is under 1 per μm, but can still matter in a thick piece, begins at the least direct gap of 5.30 eV.", "Some polarisation reaches 1 per μm at 6.06 eV, and at 6.52 eV all of them do, a spread of 0.47 eV. By axis, it is first reached at 6.52 eV across c and 6.06 eV along c.", "Up to 12 eV, the mean ε₂, smoothed by 0.1 eV, has a peak of 3.2 at 10.6 eV.", "The onsets share the error of HSE06's gap. In our tests on crystals other than halides to which it gave 4 to 6 eV, HSE06 missed 14 measured band gaps by 0.4 eV on average, nearly always too narrow, and 28 edges of absorption by as much, either way.", "The remaining notes are on the crystal's structure and ground state.", "Learned potentials relaxed some other structures of this formula and put them higher, and DFT didn't calculate them, so one may still be lower."]}, "run_times": {"this_property": ["Our DFT code, HSE06 single point with band energies (78 atoms, 2×2×2 k-mesh, bands at 2 k-points): 7.9 min on 32 vCPUs (Intel Xeon).", "Our DFT code, r²SCAN single point with independent-particle optics (78 atoms, 18 k-points, 544 bands, k·p interpolation between the k-points): 2.7 min on 16 vCPUs (Intel Xeon).", "Our DFT code, r²SCAN single point with independent-particle optics (78 atoms, 18 k-points, 1 k-point for the optics, 169 empty bands): 68 s on 16 vCPUs (Intel Xeon).", "Together these used 5.2 vCPU-hours."]}}